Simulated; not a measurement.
{"formula": "C24H20BRb", "space_group": "I-42m", "property": "lattice thermal conductivity", "of": {"temperature_K": 600}, "method": {"name": "the phonons' Boltzmann equation with three-phonon, four-phonon and isotope scattering, and wave-like tunnelling between branches, on forces from r²SCAN+rVV10", "program": "The DFT code, phono3py 4.13 and FourPhonon 1.3, with our own scripts for the force constants", "known_error": "In our tests near 300 K, some in PBEsol, crystals that were too anharmonic for this method or had imaginary modes came out at 0.3 to 4 times the measured value."}, "notes": ["An element's sites are numbered in the order in which the structure lists them.", "Wavevectors q are in the reciprocal axes of the conventional cell.", "The remaining notes are on the crystal's structure and ground state.", "The gap in r²SCAN+rVV10 is typically 20 to 30% too narrow, by our tests."], "caution": "Some of these results are doubtful; see the notes after them.", "values": {"conductivity_W_per_m_K": null}, "structure": {"cell": {"a": 11.008, "c": 7.984}, "sites": [["Rb", "2a", 0, 0, 0], ["B", "2b", 0, 0, 0.5], ["C", "8i", 0.0824, 0.0824, 0.3729], ["C", "8i", 0.2096, 0.2096, 0.1164], ["C", "16j", 0.0395, 0.1926, 0.3065], ["C", "16j", 0.1014, 0.2554, 0.1812], ["H", "8i", 0.2571, 0.2571, 0.0168], ["H", "16j", 0.0459, 0.2292, 0.6482], ["H", "16j", 0.0644, 0.3398, 0.1328]], "relaxed_in": "r²SCAN+rVV10", "starting_structure": "a measured one from the Crystallography Open Database"}, "ground_state": {"method": "r²SCAN+rVV10", "program": "dft", "energy_above_hull_meV_per_atom": 133, "magnetic_order": "none"}, "notes_on_the_results": {"notes": ["The conductivity isn't settled, since the calculation gives its phonons a mean width of 18.8% of their frequencies, counting none as over 100%, which is too wide for the method, whose limit is 8%. That width may be the method's error, since the crystal has stiff bonds, with phonons up to 3166 cm⁻¹, and where such bonds swing, as in a molecular ion, this method can overstate four-phonon scattering. Without four-phonon scattering, whose calculated rates are unsure once they are so high, the mean width would be 2.7%. The fitted force constants give no imaginary phonon.", "Much of the heat would pass by tunnelling between modes, which this method overestimates in a crystal of weakly bound layers, chains or molecules. The solution itself came to 1.99 W/(m K), as a mean over directions. That and the figures below may be far off, and count as no values. In our tests, crystals that were too anharmonic mostly came out at 0.4 to 0.9 times their measured conductivities, but CuI at 4 times. The force constants were fitted to the forces in 36 randomly displaced supercells, with Born charges found by perturbation theory with r²SCAN.", "By direction, the solution came to 2.21 W/(m K) in the plane of a and b, and 1.57 along c. The lowest isn't settled, since much of it is tunnelling between modes, which this method overestimates across weakly bound layers or chains. The middle principal value, 2.21, may be too high, since 95% of it is tunnelling between modes, which this method overestimates across weakly bound chains or molecules.", "The heat capacity is 2.37 MJ/(m³ K). In displacements as large as classical thermal motion's, the cubic forces are 17% of the harmonic ones. The strongest bonds set that figure, which says little of a loosely held atom. Over all the modes, most of which carry little heat, the phonons' widths are on average 18.8% of their frequencies, and would be 2.7% without four-phonon scattering. Four-phonon collisions make 23% of the scattering of those that carry the heat.", "Half of the heat is carried by phonons below 34 cm⁻¹, and nine tenths below 90, in a spectrum that reaches 3166 and whose widest gap runs from 1605 to 3131. Half is carried by free paths of over 4.8 nm, in modes that hold 0.37% of the heat capacity. Half is carried by phonons that are faster than 2.3 km/s, and half by those that live longer than 2.0 ps. These medians follow whichever modes still carry the heat, so more scattering can raise them.", "By frequency, in steps of 20 cm⁻¹ from zero, the shares of the heat are 9, 46, 20, 15, 4, 1, 0 and 1%, with 4% above 160. By branch, counted from the lowest at each wavevector, the first 6 carry 14, 13, 46, 4, 1 and 12%, and the other 132 together 11%.", "These are the 8 modes with the largest shares of the heat on this mesh of 90 wavevectors, each with its number of equivalent wavevectors, its frequency, speed and lifetime, and their joint share: branch 3 at q = (0, 0, 1/5), ×2, 33 cm⁻¹, 3.8 km/s, 6.2 ps, 14.3%; branch 3 at q = (1/3, 0, 0), ×4, 31 cm⁻¹, 2.8 km/s, 4.4 ps, 14.1%; branch 3 at q = (1/3, 0, 1/5), ×8, 42 cm⁻¹, 2.8 km/s, 2.0 ps, 10.1%; branch 2 at q = (1/3, 1/3, 1/5), ×8, 34 cm⁻¹, 1.9 km/s, 2.8 ps, 5.6%; branch 1 at q = (1/3, 0, 0), ×4, 15 cm⁻¹, 1.7 km/s, 4.3 ps, 5.1%; branch 3 at q = (2/3, 1/3, 1/5), ×8, 45 cm⁻¹, 2.3 km/s, 1.9 ps, 4.7%; branch 6 at q = (2/3, 1/3, 2/5), ×8, 66 cm⁻¹, 2.4 km/s, 1.3 ps, 3.5%; branch 6 at q = (1/3, 1/3, 2/5), ×8, 65 cm⁻¹, 2.4 km/s, 1.0 ps, 3.1%. The modes nearest Γ also stand for the longer waves that the mesh misses, so their shares, and those of the lowest frequencies, depend on the mesh. The four-phonon rates are sampled at random, so the lifetime and share of a mode that is scattered mostly that way can be far off.", "It would be 8% higher without four-phonon scattering, the same with one isotope of each element, and the same by relaxation times. Tunnelling between modes gives 91% of it, or 1.8 W/(m K), which is left out of the shares of the heat above. Our own correction for the longest sound waves, which phono3py's mesh samples poorly, gives 2% of the conductivity. In grains of 100 nm, whose walls scatter every phonon, it is 1.98 W/(m K), or 99% as much. That includes 1.8 W/(m K) of tunnelling, which was calculated again with the walls' scattering added to the modes' widths. Of the heat in those grains, tunnelling aside, half is carried below 36 cm⁻¹ and nine tenths below 90, and the lowest three branches carry 71%. Tunnelling isn't calculated again for the mean values without four-phonon scattering and with one isotope of each element, but is held at 1.8 W/(m K).", "By the fitted force constants, the lowest optical mode at Γ is 69 cm⁻¹, moving the atoms mostly perpendicular to c, with 61% of its kinetic energy on C (28% on C4 and 17% on C2) and 32% on Rb; and the lowest mode of the waves that double the cell, at q = (1/2, 1/2, 0), is 22 cm⁻¹, moving the atoms mostly perpendicular to c, with 63% of its kinetic energy on C (24% on C3 and 18% on C4) and 30% on Rb. Under 40 cm⁻¹ the fit can be off by tens of cm⁻¹, and can hide a weak instability. A mode can be low because its atoms are heavy, so these shares needn't show which atom is held most loosely.", "At 600 K its phonons are strongly damped. Heat then also shifts their frequencies, which is left out, and can change the value by a third or more. The widths and the four-phonon share may be too high, and the conductivity too low, since the crystal has stiff bonds, with phonons up to 3166 cm⁻¹, and where such bonds swing, as in a molecular ion, this method can overstate four-phonon scattering. Hydrogen's zero-point motion is large, and its effect on the force constants is left out. In our test, r²SCAN gave LiH 1.5 times its measured conductivity, and NaH 3 times a pressed pellet's.", "In its harmonic spectrum, by frozen waves, a mode at Γ or on the zone's boundary is too soft, beside the calculation's noise, to be sure of its frequency or that it's real."]}, "run_times": {"this_property": ["Drawing of randomly displaced supercells: 4 s on 4 vCPUs (AMD EPYC).", "r²SCAN+rVV10 single point, 40 runs: from 8 s (184 atoms, 2 k-points) to 36 s (230 atoms, 2×2×2 k-mesh) on 16 vCPUs (AMD EPYC), summing to 12 min.", "r²SCAN DFPT permittivity and Born charges with their ground state (46 atoms, 3×3×3 k-mesh, further k-points of its own for the field's response): 17 s on 16 vCPUs (AMD EPYC).", "phono3py and FourPhonon, phonon Boltzmann transport with three-phonon scattering and randomly sampled four-phonon processes, after a fit of force constants to given forces (46 atoms, 90 three-phonon q-points): 6.4 min on 16 vCPUs (AMD EPYC).", "Together these used 4.9 vCPU-hours."]}}